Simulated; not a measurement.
{"formula": "Ti6ZnSb", "space_group": "P-6m2", "property": "electric field gradients and quadrupole couplings", "method": {"name": "r²SCAN", "program": "dft", "known_error": "In our tests on 74 crystals, none a known magnet or with a U, 83 quadrupole couplings lay typically 10% from the measured ones, but small ones can be far off, and in four salts with nearly degenerate d orbitals Fe's Mössbauer splittings were mostly 1.6 to 3 times too large."}, "notes": ["The gradients are for atoms at rest. Vzz is the tensor's principal value of largest size. A coupling is the size of eQVzz/h, for the isotope's tabulated quadrupole moment Q (Stone, IAEA, INDC(NDS)-0833, 2021). A site's number counts its element's sites in the structure's order.", "Spin–orbit coupling is left out, which can move the gradients at and beside Sb. In our tests it moved some heavy elements' by next to nothing, and Bi's in Bi₂Se₃ by over half."], "caution": "Some of these results are doubtful; see the notes after them.", "values": {"sites": {"Ti1": {"Vzz_1e21_V_per_m2": -2.19, "asymmetry": 0.23, "isotope": "49Ti", "quadrupole_coupling_size_MHz": 13.1, "highest_NQR_line_MHz": 2.79}, "Ti2": {"Vzz_1e21_V_per_m2": -3.55, "asymmetry": 0.51, "isotope": "49Ti", "quadrupole_coupling_size_MHz": 21.2, "highest_NQR_line_MHz": 4.42}, "Zn": {"Vzz_1e21_V_per_m2": 0.45, "asymmetry": 0.08, "isotope": "67Zn", "quadrupole_coupling_size_MHz": 1.32, "highest_NQR_line_MHz": 0.397}, "Sb": {"Vzz_1e21_V_per_m2": -0.09, "asymmetry": 0.42, "Vzz_axis": "along c", "isotope": "121Sb", "quadrupole_coupling_size_MHz": 1.15, "highest_NQR_line_MHz": 0.334}}}, "structure": {"cell": {"a": 5.765, "c": 4.703}, "sites": [["Ti", "3j", 0.4998, 0.5002, 0], ["Ti", "3k", 0.8349, 0.1651, 0.5], ["Zn", "1a", 0, 0, 0], ["Sb", "1d", "1/3", "2/3", 0.5]], "relaxed_in": "r²SCAN", "starting_structure": "a calculated one from the Alexandria database"}, "ground_state": {"method": "r²SCAN", "program": "dft", "energy_above_hull_meV_per_atom": 29, "magnetic_order": "antiferromagnetic", "kind_of_order_is_decided_in_this_method": false}, "notes_on_the_results": {"notes": ["At Sb, a coarser mesh of k-points changes the gradient by 12%.", "By Löwdin's projections, Sb's p orbital along the axis of Vzz holds 1.32 electrons, and the two across it 1.29 each on average. These counts move charge from anions to cations, so they compare only between sites with like neighbours, and to about 0.03 electron. In our tests an imbalance of under 0.2 electron followed the gradient poorly.", "At Ti1, Ti2 and Zn, a coarser mesh of k-points may change the gradient by up to a quarter, or by 0.04 × 10²¹ V/m² where it is small.", "The gradients are those of the magnetic state, whose order, uneven filling of the orbitals or slight distortion can give a site a gradient or an asymmetry that the structure's symmetry forbids. Where it makes a site's atoms differ, the largest is given. Vzz runs from −3.55 to −3.40 at Ti2. An NQR line leaves out the hyperfine field of that order, which would split it.", "The remaining notes are on the crystal's structure and ground state.", "The magnetic order is undecided, since the lowest states are too close to rank with confidence. Only some starts reach its moments, and DFT often gives such a metal moments that the real one lacks, so this one's may not be real."]}, "run_times": {"this_property": ["r²SCAN single point with electric field gradients, 2 runs (16 atoms, spin-polarised): 3.9 min (336 k-points) and 12 min (720 k-points) on 16 vCPUs.", "r²SCAN single point (16 atoms, 550 k-points, spin-polarised): 4.7 min on 16 vCPUs (AMD EPYC).", "Together these used 5.6 vCPU-hours."]}}